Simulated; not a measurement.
{"formula": "Na3InPa2Te6", "space_group": "C2/m", "property": "relaxed structure and formation energy", "method": {"name": "r²SCAN+rVV10", "program": "dft", "known_error": "On compounds of Pa to Cm in our tests, with or without rVV10, it missed over 50 measured formation enthalpies by 0.07 to 0.08 eV per atom and 147 volumes by 2.2% on average. Its competing phases and elements may have used any of our builds. Put on one zero, their energies agreed within 0.13 meV per atom in nine of ten, but about one magnetic run in fifty ended in another state."}, "notes": ["A learned potential took the relaxation's first steps, and DFT finished it. No distortion of lower symmetry was looked for, except any that an order of spins or orbitals brings, so the crystal may be unstable against one.", "The values with spin–orbit coupling rest on a further run, with no atom moved and the spins started along c. All the others leave it out. With Pa to Cm we haven't tested the coupling's effect on the formation energy against measurement, and it can differ much between functionals and between programs.", "The hull is built from a list of measured and predicted phases of these elements, in the same method. Most of those were relaxed by a learned potential and then loosely by DFT, which in a few left the potential's cell as it was.", "In our tests the cohesive energies of Th to Cm missed by up to 1 eV per atom.", "A label such as Na1 counts that element's sites, in the structure's order.", "The formation energy is relative to bcc Na, fcc In, tetragonal Pa and trigonal Te.", "Our list of phases has no other structure of this formula, so none was compared.", "Few compounds of Pa have been made, so a missing competing phase is likelier than usual.", "A partly filled 5f shell has several states in r²SCAN, and a calculation can end in one that is up to 0.1 eV per atom above the lowest, with another gap and another ranking of the magnetic orders.", "The moments on protactinium are the spins alone, without the orbital moment, which opposes the spin and is usually as large or larger. The real moments on protactinium, and their order, may be quite different, or they may vanish.", "Protactinium has no stable isotope, so this crystal is radioactive.", "Its gap is called direct or indirect in the zone of the magnetic cell, which is twice as large as the crystal's primitive cell and folds its bands.", "r²SCAN+rVV10 can choose the wrong magnetic order, or give one to a crystal that really has none."], "caution": "Some of these results are doubtful; see the notes after them.", "structure": {"cell": {"a": 19.422, "b": 4.507, "c": 9.175, "beta": 100.15}, "sites": [["Na", "2a", 0, 0, 0], ["Na", "4i", 0.3444, 0, 0.6574], ["In", "2c", 0, 0, 0.5], ["Pa", "4i", 0.3364, 0, 0.1648], ["Te", "4i", 0.1703, 0, 0.079], ["Te", "4i", 0.1732, 0, 0.6088], ["Te", "4i", 0.4901, 0, 0.2376]], "relaxed_in": "r²SCAN+rVV10", "before_relaxation": {"source": "a calculated one from the Alexandria database", "space_group": "C2/m", "cell": {"a": 19.603, "b": 4.451, "c": 9.382, "beta": 101.16}, "sites": [["Na", "2a", 0, 0, 0], ["Na", "4i", 0.3443, 0, 0.6549], ["In", "2c", 0, 0, 0.5], ["Pa", "4i", 0.3337, 0, 0.1591], ["Te", "4i", 0.1706, 0, 0.0783], ["Te", "4i", 0.1732, 0, 0.6152], ["Te", "4i", 0.487, 0, 0.2364]]}}, "values": {"formation_energy_eV_per_atom": -0.984, "energy_above_hull_meV_per_atom": 56, "cohesive_energy_eV_per_atom": 3.88, "band_gap_eV": 0.3, "gap_is_direct": false, "least_direct_gap_eV": 0.4, "density_g_per_cm3": 5.93, "volume_Å3_per_atom": 32.94, "magnetic_order": "antiferromagnetic", "kind_of_order_is_decided_in_this_method": true, "net_moment_μB_per_formula_unit": 0.0, "formation_energy_with_spin_orbit_eV_per_atom": -0.978, "band_gap_with_spin_orbit_eV": 0.3, "dimensions_of_bonding": 3, "is_polar": false, "nearest_neighbours_Å": {"Pa–Te": 2.94, "Na–Te": 3.17, "In–Te": 3.28}, "neighbours": {"Na1": "6 Te (4 at 3.17 and 2 at 3.26 Å) [NaTe₆ octahedron]", "Na2": "6 Te at 3.19 to 3.35 Å [NaTe₆ octahedron, angles 83 to 101°]", "In": "6 Te (4 at 3.28 and 2 at 3.34 Å) [InTe₆ octahedron, angles 82 to 98°]", "Pa": "6 Te at 2.94 to 3.18 Å [PaTe₆ octahedron, angles 85 to 94°]", "Te1": "3 Pa (2 at 3.16 and 1 at 3.18 Å) and 3 Na (1 at 3.26 and 2 at 3.35 Å)", "Te2": "2 Pa at 3.09 Å, 3 Na (1 at 3.28 and 2 at 3.30 Å) and 1 In at 3.34 Å", "Te3": "1 Pa at 2.94 Å, 3 Na (2 at 3.17 and 1 at 3.19 Å) and 2 In at 3.28 Å"}, "lowest_mixture_of_other_formulas": [{"formula": "Na2PaTe3", "space_group": "C2/m", "share_of_atoms": 0.75, "formation_energy_eV_per_atom": -1.164, "structure_is_from": "Alexandria"}, {"formula": "PaTe2", "space_group": "Immm", "share_of_atoms": 0.125, "formation_energy_eV_per_atom": -1.044, "structure_is_by_analogy": true}, {"formula": "In4Te3", "space_group": "Pnnm", "share_of_atoms": 0.097, "formation_energy_eV_per_atom": -0.377, "structure_is_from": "the Materials Project"}, {"formula": "In", "share_of_atoms": 0.028}], "energy_above_that_mixture_meV_per_atom": 56}, "notes_on_the_results": {"notes": ["Through its 6 Te, Na1 shares edges with 6 Na, 2 In and 4 Pa, and corners with 4 In and 2 Pa. Through its 6 Te, Na2 shares edges with 6 Na, 2 In and 4 Pa, and corners with 1 In and 5 Pa. Through its 6 Te, In shares edges with 6 Na, 2 In and 4 Pa, and corners with 6 Na. Through its 6 Te, Pa shares edges with 6 Na, 2 In and 4 Pa, and corners with 6 Na.", "Spin–orbit coupling changes the gap by at most a third, and on average narrows the direct gaps by under a third of the least one, so the bands are taken not to be inverted by it. Its band edges weren't searched for again with spin–orbit coupling, so its gap with that may be too wide.", "In r²SCAN+rVV10, a gap as narrow as this crystal's is often half the real one, or less."]}, "run_times": {"relaxation_and_ground_state": ["The learned potential PET-MAD, first guess at the structure, which DFT may not use (12 atoms): 13 s on 4 vCPUs (AMD EPYC).", "r²SCAN+rVV10 single point (12 atoms, 24 k-points, spin-polarised): 33 s on 4 vCPUs (Intel Xeon).", "r²SCAN+rVV10 single point, 14 runs (light settings): from 8 s (12 atoms, 96 k-points) to 93 s (24 atoms, 60 k-points, spin-polarised) on 16 vCPUs, summing to 8.1 min.", "r²SCAN+rVV10 relaxation, 4 runs (spin-polarised): from 62 s (12 atoms, 108 k-points, 8 steps) to 1.9 min (24 atoms, 60 k-points, 2 steps) on 16 vCPUs (Intel Xeon), summing to 6.6 min.", "r²SCAN+rVV10 single point with band energies, 4 runs (24 atoms, spin-polarised): from 53 s (18 k-points, bands at 15 k-points) to 4.4 min (60 k-points, bands at 77 k-points) on 16 vCPUs, summing to 9.9 min.", "r²SCAN+rVV10+SOC single point with band energies (24 atoms, 18 k-points, bands at 15 k-points): 3.0 min on 16 vCPUs (Intel Xeon).", "Together these used 7.4 vCPU-hours."]}}